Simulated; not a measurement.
{"formula": "HgZn2Se3", "space_group": "Cc", "property": "Seebeck coefficient against doping and temperature", "of": {"carriers": "holes"}, "method": {"name": "Boltzmann equation at a constant relaxation time, on HSE06's bands with spin–orbit coupling, as our own script fitted them to its levels and r²SCAN's", "program": "The DFT code and BoltzTraP2 26.3.1", "known_error": "In our tests on 16 doped crystals with gaps under 1 eV in r²SCAN, it missed 66 measured coefficients by 20 μV/K in the median, and nine in ten by under 70."}, "notes": ["BoltzTraP2 interpolated the bands from 255 k-points that symmetry leaves distinct, and misses further points near the edges by about 1 meV.", "Each mass is that of one parabolic band with as many holes and the same conductivity or Seebeck coefficient.", "The values without an axis are for grains of all orientations side by side. In so low a symmetry the axes are the conductivity's principal ones, which are found anew at each doping and temperature.", "While one sign of carrier conducts, the coefficient depends on how the relaxation time changes with energy, and not on its length. The second set of values has scattering in proportion to the density of states, which in doped crystals missed measurements by more, nearly always falling short, and sometimes had the wrong sign.", "Doping only moves the Fermi level in the static crystal's bands, which is crude at 10²¹ per cm³. Phonon drag and polarons are left out, and whether the crystal can be so doped or so heated isn't calculated.", "The remaining notes are on the crystal's structure and ground state.", "Without spin–orbit coupling, a narrow gap in r²SCAN+rVV10 of a compound of Sb, Te, Hg or Tl can be too wide as well as too narrow.", "With spin–orbit coupling a gap in r²SCAN+rVV10 is usually too narrow, so it needn't be nearer the real one than the gap without."], "values": {"net_doping_per_cm3": [1e+18, 1e+19, 1e+20, 1e+21], "seebeck_coefficient_microvolt_per_K": {"300 K": [485, 292, 127, 43], "600 K": [595, 398, 213, 83], "900 K": [660, 463, 272, 116]}, "seebeck_coefficient_with_scattering_by_density_of_states_microvolt_per_K": {"300 K": [396, 213, 77, 11], "600 K": [515, 319, 144, 30], "900 K": [570, 382, 194, 53]}, "seebeck_coefficient_by_axis_microvolt_per_K": {"best conducting": {"300 K": [468, 278, 123, 42], "600 K": [588, 392, 210, 81], "900 K": [656, 459, 269, 112]}, "second": {"300 K": [494, 299, 129, 43], "600 K": [599, 402, 216, 85], "900 K": [665, 467, 276, 121]}, "third": {"300 K": [500, 304, 130, 43], "600 K": [599, 401, 214, 82], "900 K": [661, 463, 271, 114]}}, "conductivity_over_relaxation_time_1e18_per_ohm_m_s": {"300 K": [0.042, 0.42, 3.9, 33], "600 K": [0.039, 0.38, 3.7, 32], "900 K": [0.036, 0.36, 3.5, 31]}, "conductivity_over_relaxation_time_by_axis_1e18_per_ohm_m_s": {"best conducting": {"300 K": [0.053, 0.51, 4.4, 37], "600 K": [0.044, 0.43, 4.1, 35], "900 K": [0.04, 0.4, 3.9, 33]}, "second": {"300 K": [0.039, 0.39, 3.8, 33], "600 K": [0.038, 0.38, 3.7, 33], "900 K": [0.036, 0.36, 3.5, 32]}, "third": {"300 K": [0.035, 0.35, 3.6, 30], "600 K": [0.034, 0.34, 3.4, 29], "900 K": [0.032, 0.32, 3.2, 28]}}, "undoped_seebeck_coefficient_microvolt_per_K": {"900 K": -530}, "undoped_seebeck_coefficient_with_scattering_by_density_of_states_microvolt_per_K": {"900 K": -731}, "undoped_seebeck_coefficient_by_axis_microvolt_per_K": {"best conducting": {"900 K": -524}, "second": {"900 K": -556}, "third": {"900 K": -511}}, "undoped_conductivity_over_relaxation_time_1e18_per_ohm_m_s": {"900 K": 0.0013}, "undoped_conductivity_over_relaxation_time_by_axis_1e18_per_ohm_m_s": {"best conducting": {"900 K": 0.0014}, "second": {"900 K": 0.0013}, "third": {"900 K": 0.0013}}, "undoped_carriers_of_each_sign_per_cm3": {"900 K": 5300000000000000.0}, "fermi_level_below_the_valence_band_top_eV": {"300 K": [-0.07, -0.01, 0.08, 0.3], "600 K": [-0.21, -0.09, 0.04, 0.29], "900 K": [-0.38, -0.2, -0.01, 0.26]}, "conductivity_mass_in_electron_masses": {"300 K": [0.67, 0.68, 0.72, 0.84], "600 K": [0.73, 0.73, 0.76, 0.87], "900 K": [0.79, 0.79, 0.8, 0.91]}, "seebeck_mass_in_electron_masses": {"300 K": [0.93, 0.96, 1.0, 1.4], "600 K": [1.1, 1.1, 1.2, 1.4], "900 K": [1.2, 1.2, 1.3, 1.4]}, "highest_power_factor_over_relaxation_time_1e10_W_per_m_K2_s": {"300 K": 6.5, "600 K": 22, "900 K": 42}, "doping_at_that_power_factor_per_cm3": {"300 K": 3e+20, "600 K": 7e+20, "900 K": 8e+20}, "seebeck_coefficient_at_that_power_factor_microvolt_per_K": {"300 K": 82, "600 K": 97, "900 K": 126}, "with_a_coefficient_of_at_least_100_microvolt_per_K": {"highest_power_factor_over_relaxation_time_1e10_W_per_m_K2_s": {"300 K": 6.5, "600 K": 22}, "doping_at_that_power_factor_per_cm3": {"300 K": 2e+20, "600 K": 7e+20}, "seebeck_coefficient_at_that_power_factor_microvolt_per_K": {"300 K": 101, "600 K": 100}}, "gap_of_these_bands_eV": 1.32}, "structure": {"cell": {"a": 7.094, "b": 12.335, "c": 7.073, "beta": 109.09}, "sites": [["Hg", "4a", 0, 0.0873, 0], ["Zn", "4a", 0.0025, 0.417, 0.0037], ["Zn", "4a", 0.0034, 0.2545, 0.5056], ["Se", "4a", 0.1055, 0.4184, 0.3698], ["Se", "4a", 0.1379, 0.2629, 0.8726], ["Se", "4a", 0.1405, 0.0947, 0.3961]], "relaxed_in": "r²SCAN+rVV10", "starting_structure": "a calculated one from the Alexandria database"}, "ground_state": {"method": "r²SCAN+rVV10", "program": "dft", "energy_above_hull_meV_per_atom": 15, "magnetic_order": "none"}, "notes_on_the_results": {"notes": ["The bands are r²SCAN's, corrected by a fit to HSE06's own levels at 38 k-points. Near the edges the fit misses a point that is left out of it by about 5 meV, on average.", "The bands have a gap of 1.32 eV, against a gap of 0.80 eV in r²SCAN with spin–orbit coupling.", "Within 0.3 eV of their top, the valence bands have maxima at Γ (one valley) and at Γ (one valley, 0.03 eV lower).", "The undoped values hang on the gap, and the coefficient above all on the assumption that electrons and holes have the same relaxation time. At 900 K they hold only for a perfect crystal, since a real one's defects can outnumber so few carriers. At 300 and 600 K the gap is too wide for the sums to give them.", "The highest power factor is sought among the dopings of 10¹⁷ to 10²¹ per cm³ that give the coefficient the carriers' own sign, and leave the Fermi level within 0.5 eV of the gap. At 300 and 600 K its coefficient is under 100 μV/K in size, so the carriers' own conduction of heat would leave a poor thermoelectric."]}, "run_times": {"this_property": ["r²SCAN single point, 2 runs (12 atoms): 14 s (36 k-points) and 34 s (135 k-points) on 4 vCPUs (AMD EPYC).", "r²SCAN single point with band energies (12 atoms, 100 k-points, bands at 150 k-points): 22 s on 16 vCPUs (AMD EPYC).", "r²SCAN single point with band energies (12 atoms, 100 k-points, bands at 5 k-points): 26 s on 4 vCPUs (AMD EPYC).", "r²SCAN+SOC single point with band energies, 7 runs (12 atoms, 4×4×4 k-mesh): from 29 s (bands at 8 k-points) to 63 s (bands at 59 k-points) on 16 vCPUs (AMD EPYC), summing to 5.5 min.", "Gaussian-process model of a hybrid's correction to the bands, 3 runs: 2 s each on 4 vCPUs (AMD EPYC), summing to 6 s.", "HSE06+SOC single point with band energies, 4 runs (12 atoms, 18 k-points, light settings): from 97 s (bands at 6 k-points) to 2.1 min (bands at 9 k-points) on 32 vCPUs (AMD EPYC), summing to 7.3 min.", "BoltzTraP2, band interpolation and Boltzmann transport (12 atoms, 12 bands, 255 irreducible k-points): 16 s on 4 vCPUs (AMD EPYC).", "BoltzTraP2, band interpolation and search for valleys (12 atoms, 12 bands, 255 irreducible k-points): 12 s on 4 vCPUs (AMD EPYC).", "Together these used 5.6 vCPU-hours."]}}